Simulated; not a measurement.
{"formula": "In3GaAs4", "space_group": "P-43m", "property": "point defect", "of": {"defect": "interstitial In"}, "method": {"name": "HSE06 supercell at one k-point, with the atoms held where r²SCAN+rVV10 left them after a search in PBEsol, and corrected for its size", "program": "VASP 6.6.1, with our DFT code for the band gap and the permittivities, and pydefect 0.10.1 for the correction", "known_error": "This sort of defect wasn't checked systematically, but donors' levels deeper than 0.1 eV were 0.3 eV from measured ones on average, and anion vacancies' 0.5 eV."}, "notes": ["Charges from +3 to +1 were calculated, in a supercell of 48 atoms whose images lie 10.3 Å apart. There, at one mean-value k-point, away from Γ, VASP relaxed six defect structures with PBEsol, and then, with r²SCAN+rVV10, the best at each charge that the defect held. A relaxation stops, often at its first step in the second functional, once it is predicted to gain under 4 meV more in the first or 8 meV in the second, and that gain is counted. One that runs out of steps may have up to 50 meV left. The size correction (after Kumagai and Oba) uses a static permittivity of 14.5, from our DFT code's perturbation theory with r²SCAN. That functional gives this crystal a direct gap of only 0.28 eV, so the permittivity is a rough one, from a coarse k-mesh that avoids the points of high symmetry."], "caution": "Some of these results are doubtful; see the notes after them.", "structure": {"cell": {"a": 5.973}, "sites": [["In", "3c", 0, 0.5, 0.5], ["Ga", "1a", 0, 0, 0], ["As", "4e", 0.2395, 0.2395, 0.2395]], "relaxed_in": "r²SCAN+rVV10", "starting_structure": "an ordered model of a disordered alloy, made by putting other elements into a structure from the Materials Project or the Crystallography Open Database and relaxing it with the learned potential PET-OMat"}, "values": {"host_band_gap_eV": 0.58}, "ground_state": {"method": "r²SCAN+rVV10", "program": "our DFT code", "energy_above_hull_meV_per_atom": 15, "magnetic_order": "none"}, "notes_on_the_results": {"notes": ["VASP then ran HSE06 on three of the defect's structures and on the perfect cell, with the atoms held. Those are the states that were stable in r²SCAN or might become so, and the hybrid hasn't tested any other charge. The valence-band top is the perfect cell's highest level, moved by r²SCAN's step from its k-point to the true top, and the gap of 0.6 eV is HSE06's by our DFT code.", "The study in r²SCAN has these doubts. No charge more negative than +1 was calculated. The defect may rearrange again to take more carriers, so which of those are stable isn't known. The hybrid ran only on its structures, so a level beside a charge of 0 isn't settled here either.", "As the Fermi level rises through the gap, the defect's charge seems to go from +3 to +1, then 0. (+3/+1) lies 0.29 eV above the valence-band top and 0.30 eV below the conduction-band bottom. It takes more than one electron at once, but there the charge +2 lies 0.03 eV higher, so near that a negative U isn't shown. (+1/0) is shallow: no supercell had that charge, and a hydrogen-like model with a calculated band mass of 0.052 free-electron masses binds it by under 0.01 eV. No negative state was found to be stable in the gap.", "Counting from the valence-band top, the study from r²SCAN+rVV10's energies, in the same gap, has (+3/+1) at 0.15 eV; (+1/0) shallow, under 0.01 eV from the conduction-band bottom by a hydrogen-like model. Not all of that study's levels are settled.", "At a charge of +3, it has 4 As at 2.63 Å, 2 Ga at 3.15 Å and 4 In at 3.17 Å. At a charge of +1, it has 4 As at 2.84 Å and 6 In at 3.08 to 3.11 Å.", "No run was made at a charge of 0, so a deeper state there isn't ruled out. No run was made at a negative charge, since the search stops where PBEsol shows no level of the defect's own for more electrons, so such a state isn't ruled out. That near the valence-band top, and at so high a charge, (+3/+1) may not lie in the gap at all, given the error of the correction for the cell's size.", "Only its likeliest places were calculated, so a lower one may have been missed. With so narrow a gap in r²SCAN the bands are far from parabolic, so the band mass is rough, and so is a shallow level's depth. Only the nearest neighbours are listed, so longer bonds may be left out.", "The remaining notes are on the crystal's structure and ground state.", "In r²SCAN+rVV10, a gap as narrow as this crystal's is often half the real one, or less."]}, "run_times": {"this_property": ["Our DFT code, r²SCAN single point, 2 runs (8 atoms): 9 s (54 k-points) and 15 s (256 k-points) on 4 vCPUs (Intel Xeon).", "Our DFT code, r²SCAN single point with band energies, 4 runs (8 atoms): from 9 s (5×5×5 k-mesh, bands at 4 k-points) to 16 s (108 k-points, bands at 51 k-points) on 4 vCPUs, summing to 47 s.", "Our DFT code, HSE06 single point with band energies, 2 runs (8 atoms, 5×5×5 k-mesh): 37 s (bands at 1 k-point) and 44 s (bands at 3 k-points) on 16 vCPUs (AMD EPYC).", "Our DFT code, r²SCAN DFPT permittivity and Born charges with their ground state (8 atoms, 54 k-points): 3.3 min on 4 vCPUs (Intel Xeon).", "Our DFT code, r²SCAN DFPT Γ-point phonons with their ground state (8 atoms, 54 k-points): 17 min on 4 vCPUs (Intel Xeon).", "pydefect, finite-size charge corrections, 12 runs: 2 to 3 s each on 4 vCPUs (Intel Xeon), summing to 29 s.", "Its runs, timed or not, include those on the perfect crystal, and the semilocal search for the defect's structures."]}}